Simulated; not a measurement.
{"formula": "Te", "space_group": "C2/m", "property": "core-level shift in X-ray photoemission", "of": {"line": "Te 3d", "reference": "NiTe₂, in space group 164"}, "method": {"name": "r²SCAN without spin–orbit coupling, with a core electron lifted to the Fermi level on one atom in a supercell of 48 atoms, and the valence electrons relaxed (ΔSCF). Our own script subtracts the reference crystal's result", "program": "VASP 6.6.1", "known_error": "In our tests on 43 lines of metals it missed the measured shifts by 0.3 eV on average, and Pd's and Pt's in intermetallics were about 0.6 too high."}, "notes": ["The sites of Te are numbered as the structure lists them, and a value without a site is the mean over its atoms.", "A positive shift is a higher binding energy than the reference's. The initial-state part is from the level's depth in the ground state, and the screening part is positive where the hole is screened less well than in the reference. Satellites, vibrations and surfaces are left out.", "The level's depth is from the crystal's own cell, and the screening part from two runs of the supercell with the same settings, with the hole and without. There the hole's atom is a species of its own, and the others may have softer PAW files.", "The reference was calculated at its measured structure."], "structure": {"cell": {"a": 7.538, "b": 4.272, "c": 5.968, "beta": 90.81}, "sites": [["Te", "2a", 0, 0, 0], ["Te", "4i", 0.3119, 0, 0.3381]], "relaxed_in": "r²SCAN+rVV10", "starting_structure": "a calculated one from the Materials Project"}, "values": {"binding_energy_from_the_fermi_level_eV": 572.77, "binding_energy_shift_eV": 0.15, "initial_state_part_eV": 0.24, "screening_part_eV": -0.09, "binding_energy_from_the_fermi_level_by_site_eV": {"Te1": 572.66, "Te2": 572.83}, "binding_energy_shift_by_site_eV": {"Te1": 0.04, "Te2": 0.21}, "initial_state_part_by_site_eV": {"Te1": 0.06, "Te2": 0.32}, "screening_part_by_site_eV": {"Te1": -0.02, "Te2": -0.12}, "counted_from": "the Fermi level", "reference_counted_from": "the Fermi level"}, "ground_state": {"method": "r²SCAN+rVV10", "program": "our DFT code", "energy_above_hull_meV_per_atom": 58, "magnetic_order": "none"}, "notes_on_the_results": {"notes": ["The remaining notes are on the crystal's structure and ground state.", "The crystal lies 58 meV per atom above another structure of this formula, a measured one (COD 9008580) in space group P3_221, whose strongest bonds, judged by their lengths, form chains.", "Spin–orbit coupling takes the ground state's density of states at the Fermi level from 0.16 to 0.20 per eV per atom."]}, "run_times": {"this_property": ["VASP, r²SCAN ground state with its core levels, 2 runs (3 atoms): 87 s (2,560 k-points) and 87 s (3,757 k-points) on 16 vCPUs (AMD EPYC).", "VASP, r²SCAN ΔSCF core-level binding energy from a ground state and a core-hole run, 3 runs: from 5.8 min (48 atoms, 18 k-points) to 10 min (54 atoms, 25 k-points) on 16 vCPUs, summing to 23 min.", "Together these used 6.8 vCPU-hours.", "Its runs, timed or not, include those on its reference."]}}